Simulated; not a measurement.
{"material": "amorphous B₀.₇Dy₀.₃O₁.₅ on 4H-SiC", "family": "amorphous insulators on GaN and silicon carbide", "design": {"channel": "4H-SiC", "host": "B", "guest": "Dy", "share": 0.3, "nitrogen": 0}, "what": "one cell of amorphous B₀.₇Dy₀.₃O₁.₅", "formula": "Dy15B35O75", "method": "Quenched from the melt with the learned potential PET-MAD, which also gave the vibrations, and relaxed with its cell in r²SCAN (our DFT code). The gap with vibrations is from one snapshot, so its difference from the gap at rest is noisy. A gap is at Γ. It passes over one filled level for every 20 anions, and up to as many empty ones that are spread over fewer than ten atoms. The optical permittivity is from r²SCAN in VASP.", "check_against_measurements": {"summary": "Barriers for holes were compared with 18 photoemission values from three groups, mostly of simple oxides on GaN. A change of insulator within one group's values was 0.63 eV off, against 1.03 eV for predicting no change, but among the metal oxides alone it was hardly better than predicting no change. Barriers for electrons failed the same check (1.6 eV off, no better than no change), and oxynitrides, the interface's own dipole and the other properties are unchecked.", "properties": {"barrier for holes": {"bar": "missed, with an error in a change of 0.63 eV, where 0.5 was allowed and predicting no change gives 1.03", "least_change_taken_as_resolved": "0.65 eV"}}, "failed": {"barrier for electrons": "an error in a change of 1.63 eV, against a bar of 0.50 and 1.60 for predicting no change"}}, "known_limit": "Against 12 measured cases on GaN and SiC, ten of this method's conduction edges were within about 0.8 eV, as often high as low. MgO's was about 3 eV too low, and that of an oxide of Al and Ti 1.5 eV too high. So a change in the barrier for electrons between insulators was no better than predicting none. Where our DFT code holds a lanthanide's 4f shell in the core, it uses pslibrary's PAW files with an added f projector. That projector was set by agreement with VASP, so a repeat in VASP isn't wholly independent.", "caveats": ["The learned potential treated Dy as Y. DFT has Dy with its 4f shell in the core, so the edges leave out any 4f levels.", "By our own rule, a cell is partly crystallised if its cations' strongest Bragg peak is over half a perfect crystal's. Glassy ones have 0.15 to 0.4 of it, and some lie between.", "The hybrid's gaps of these glasses can miss those of real films by about 2 eV either way. Silica's is 9.9 eV against a measured 8.9 (Afanas'ev and Stesmans, 2000), and MgO's barriers on GaN are 2.3 eV for holes and 0.1 for electrons, against a measured 1.2 and 2.8 (Supardan and colleagues, 2019)."], "quench_ps": 14.7, "partly_crystallised": false, "density_g_cm3": 3.933, "optical_permittivity_zz": 2.518, "gap_ev": {"r2scan": 5.199, "hse06": 6.298, "dielectric_dependent_pbe0": 8.488, "dielectric_dependent_pbe0_with_vibrations": 8.327}, "cations": {"B": {"anions_around": 3.029, "median_bond_angstrom": 1.373}, "Dy": {"anions_around": 7.2, "median_bond_angstrom": 2.325}}, "largest_force_left_ev_angstrom": 0.018, "structure_from_learned_potential": {"lattice_angstrom": [[11.953, 0.0, 0.0], [0.0, 11.953, 0.0], [0.0, 0.0, 11.953]], "sites_fractional": [["O", 0.3548, 0.2994, 0.2566], ["O", 0.7338, 0.1351, 0.0648], ["O", 0.6159, 0.2157, 0.6626], ["O", 0.2451, 0.9542, 0.74], ["B", 0.8809, 0.116, 0.3378], ["Dy", 0.6782, 0.5994, 0.3383], ["B", 0.0435, 0.7962, 0.7066], ["B", 0.0421, 0.1453, 0.46], ["O", 0.236, 0.141, 0.6085], ["O", 0.7102, 0.1261, 0.8043], ["Dy", 0.1176, 0.4272, 0.4716], ["Dy", 0.0899, 0.0759, 0.7106], ["Dy", 0.6283, 0.8463, 0.7215], ["O", 0.0845, 0.8383, 0.0141], ["O", 0.3999, 0.3185, 0.9074], ["O", 0.1497, 0.4779, 0.9029], ["O", 0.9633, 0.3978, 0.3363], ["B", 0.4135, 0.6044, 0.4594], ["B", 0.3318, 0.8546, 0.1613], ["B", 0.4408, 0.3096, 0.8033], ["O", 0.393, 0.7755, 0.1075], ["B", 0.6304, 0.1783, 0.0585], ["B", 0.4885, 0.6903, 0.9158], ["B", 0.2147, 0.8679, 0.8052], ["O", 0.0392, 0.9129, 0.1949], ["B", 0.0939, 0.403, 0.9524], ["B", 0.191, 0.1674, 0.1432], ["B", 0.5788, 0.4418, 0.1715], ["O", 0.9378, 0.9677, 0.0308], ["O", 0.8166, 0.505, 0.4297], ["O", 0.0138, 0.0689, 0.5351], ["O", 0.141, 0.782, 0.7747], ["O", 0.4636, 0.8552, 0.6026], ["B", 0.9653, 0.0236, 0.9325], ["O", 0.8148, 0.4926, 0.2383], ["Dy", 0.5511, 0.464, 0.9437], ["O", 0.7478, 0.4838, 0.6794], ["O", 0.7463, 0.734, 0.2305], ["B", 0.2833, 0.9529, 0.3477], ["Dy", 0.886, 0.5896, 0.5874], ["O", 0.558, 0.551, 0.6558], ["O", 0.7325, 0.8809, 0.5622], ["O", 0.3739, 0.4813, 0.6832], ["B", 0.3962, 0.7611, 0.5966], ["B", 0.7309, 0.7854, 0.4984], ["B", 0.8697, 0.4609, 0.3404], ["B", 0.221, 0.2282, 0.5386], ["O", 0.573, 0.2227, 0.3724], ["Dy", 0.3818, 0.0277, 0.6315], ["O", 0.8703, 0.3538, 0.7702], ["O", 0.0224, 0.246, 0.707], ["O", 0.9909, 0.152, 0.3564], ["O", 0.519, 0.3951, 0.7764], ["O", 0.557, 0.0294, 0.7143], ["O", 0.0989, 0.0968, 0.1614], ["O", 0.5084, 0.3654, 0.5828], ["O", 0.549, 0.7278, 0.2213], ["O", 0.3365, 0.7163, 0.6767], ["B", 0.1959, 0.8626, 0.0077], ["O", 0.3326, 0.9658, 0.4466], ["B", 0.6566, 0.796, 0.2274], ["B", 0.1115, 0.9971, 0.2218], ["Dy", 0.451, 0.3727, 0.4014], ["O", 0.7258, 0.4311, 0.8722], ["O", 0.2797, 0.321, 0.5176], ["O", 0.1199, 0.2293, 0.4727], ["O", 0.5393, 0.6742, 0.0269], ["B", 0.507, 0.2501, 0.6246], ["O", 0.1839, 0.9962, 0.3115], ["O", 0.0578, 0.8132, 0.4317], ["O", 0.2445, 0.8998, 0.1065], ["O", 0.4257, 0.2325, 0.72], ["O", 0.4979, 0.5639, 0.4007], ["O", 0.1916, 0.5172, 0.6302], ["B", 0.2472, 0.3375, 0.2582], ["O", 0.3982, 0.7164, 0.4841], ["O", 0.1692, 0.2726, 0.1935], ["O", 0.2579, 0.8539, 0.9132], ["B", 0.2986, 0.5018, 0.6001], ["B", 0.0171, 0.9046, 0.0811], ["O", 0.991, 0.7029, 0.6748], ["O", 0.2084, 0.4253, 0.3125], ["B", 0.9616, 0.3374, 0.6888], ["O", 0.4185, 0.602, 0.8912], ["O", 0.561, 0.0346, 0.422], ["O", 0.4673, 0.1729, 0.5337], ["O", 0.8302, 0.1828, 0.2605], ["Dy", 0.6708, 0.0839, 0.2642], ["B", 0.7792, 0.4393, 0.1425], ["B", 0.0514, 0.709, 0.4386], ["O", 0.4829, 0.4303, 0.1118], ["Dy", 0.9139, 0.9101, 0.513], ["B", 0.6668, 0.5731, 0.673], ["B", 0.7787, 0.4253, 0.7733], ["B", 0.779, 0.0353, 0.8344], ["O", 0.8375, 0.3584, 0.0929], ["O", 0.6735, 0.4736, 0.1037], ["O", 0.6078, 0.268, 0.9882], ["Dy", 0.5015, 0.8647, 0.4002], ["B", 0.5364, 0.1434, 0.4435], ["O", 0.3338, 0.5252, 0.491], ["O", 0.6348, 0.7456, 0.4504], ["B", 0.6231, 0.1208, 0.7244], ["O", 0.7598, 0.9301, 0.8137], ["O", 0.0652, 0.0334, 0.888], ["O", 0.528, 0.7689, 0.8502], ["O", 0.6309, 0.9039, 0.2496], ["O", 0.0415, 0.6041, 0.4497], ["B", 0.4944, 0.4497, 0.6703], ["Dy", 0.4166, 0.2551, 0.0803], ["O", 0.7142, 0.6742, 0.6736], ["O", 0.594, 0.429, 0.2801], ["O", 0.974, 0.4172, 0.6078], ["Dy", 0.7927, 0.2593, 0.9335], ["O", 0.8323, 0.7355, 0.4752], ["O", 0.3512, 0.8864, 0.2709], ["B", 0.495, 0.7239, 0.1194], ["Dy", 0.9772, 0.2792, 0.1955], ["Dy", 0.2572, 0.6017, 0.7907], ["O", 0.548, 0.1401, 0.1308], ["O", 0.8307, 0.0274, 0.3835], ["O", 0.875, 0.0827, 0.8832], ["O", 0.0378, 0.3303, 0.0055], ["O", 0.2787, 0.1419, 0.0847], ["O", 0.0112, 0.9016, 0.676]]}, "structure_after_r2scan": {"lattice_angstrom": [[12.326, -0.074, 0.175], [-0.074, 11.828, -0.148], [0.175, -0.148, 11.633]], "sites_fractional": [["O", 0.3653, 0.3265, 0.2742], ["O", 0.7208, 0.1229, 0.0685], ["O", 0.6106, 0.2145, 0.6737], ["O", 0.2344, 0.963, 0.7385], ["B", 0.9017, 0.113, 0.3318], ["Dy", 0.6928, 0.6069, 0.3398], ["B", 0.0303, 0.8159, 0.7038], ["B", 0.0505, 0.1551, 0.4657], ["O", 0.2364, 0.1558, 0.6171], ["O", 0.7107, 0.1114, 0.7947], ["Dy", 0.1035, 0.4402, 0.4753], ["Dy", 0.0904, 0.0948, 0.7241], ["Dy", 0.6191, 0.847, 0.7107], ["O", 0.0785, 0.8499, 0.998], ["O", 0.3592, 0.2462, 0.9182], ["O", 0.151, 0.5183, 0.8997], ["O", 0.9631, 0.3976, 0.3295], ["B", 0.4405, 0.5922, 0.4716], ["B", 0.3264, 0.843, 0.1526], ["B", 0.4107, 0.2738, 0.8218], ["O", 0.3926, 0.7684, 0.0958], ["B", 0.618, 0.1628, 0.0679], ["B", 0.4764, 0.6995, 0.9071], ["B", 0.2062, 0.8669, 0.7909], ["O", 0.0376, 0.9132, 0.1923], ["B", 0.112, 0.4459, 0.967], ["B", 0.2167, 0.1531, 0.1716], ["B", 0.5908, 0.438, 0.1568], ["O", 0.9315, 0.9696, 0.0345], ["O", 0.8185, 0.5035, 0.4248], ["O", 0.0206, 0.0796, 0.543], ["O", 0.1289, 0.7869, 0.7536], ["O", 0.466, 0.8644, 0.5852], ["B", 0.9544, 0.0358, 0.9397], ["O", 0.8166, 0.4827, 0.2286], ["Dy", 0.5546, 0.4892, 0.9308], ["O", 0.74, 0.4771, 0.6692], ["O", 0.7358, 0.7233, 0.2027], ["B", 0.2829, 0.9492, 0.3438], ["Dy", 0.8696, 0.5992, 0.584], ["O", 0.5543, 0.5315, 0.7208], ["O", 0.7414, 0.8858, 0.563], ["O", 0.3656, 0.4828, 0.6849], ["B", 0.4, 0.7693, 0.5838], ["B", 0.732, 0.7982, 0.4847], ["B", 0.8708, 0.4571, 0.3318], ["B", 0.2161, 0.2466, 0.5562], ["O", 0.6097, 0.2254, 0.3853], ["Dy", 0.377, 0.0333, 0.6296], ["O", 0.8541, 0.3406, 0.7583], ["O", 0.0273, 0.2681, 0.7083], ["O", 0.0035, 0.1604, 0.3599], ["O", 0.4655, 0.3792, 0.8126], ["O", 0.5514, 0.0247, 0.7127], ["O", 0.1185, 0.0916, 0.1669], ["O", 0.504, 0.3624, 0.6066], ["O", 0.5421, 0.7337, 0.2158], ["O", 0.3328, 0.7406, 0.6674], ["B", 0.1892, 0.852, 0.9973], ["O", 0.3351, 0.9708, 0.441], ["B", 0.6545, 0.7935, 0.2097], ["B", 0.1158, 0.9893, 0.2241], ["Dy", 0.4886, 0.3713, 0.4069], ["O", 0.7027, 0.4082, 0.856], ["O", 0.2691, 0.3479, 0.5483], ["O", 0.1272, 0.2418, 0.4798], ["O", 0.5401, 0.6753, 0.0147], ["B", 0.5059, 0.244, 0.6342], ["O", 0.1807, 0.9794, 0.317], ["O", 0.0534, 0.8212, 0.4357], ["O", 0.2358, 0.8755, 0.1013], ["O", 0.421, 0.2097, 0.7208], ["O", 0.5419, 0.5569, 0.4469], ["O", 0.202, 0.5296, 0.6075], ["B", 0.2566, 0.3471, 0.2694], ["O", 0.4134, 0.7065, 0.4773], ["O", 0.1943, 0.2672, 0.1994], ["O", 0.2492, 0.8376, 0.8977], ["B", 0.2993, 0.4694, 0.5844], ["B", 0.0142, 0.9102, 0.0765], ["O", 0.9656, 0.7358, 0.6567], ["O", 0.1981, 0.4293, 0.3173], ["B", 0.955, 0.3475, 0.69], ["O", 0.4069, 0.6124, 0.8871], ["O", 0.5729, 0.0338, 0.4164], ["O", 0.4757, 0.1756, 0.5278], ["O", 0.861, 0.1654, 0.2401], ["Dy", 0.6942, 0.0802, 0.2616], ["B", 0.79, 0.4227, 0.1302], ["B", 0.043, 0.7163, 0.4412], ["O", 0.4977, 0.4274, 0.0968], ["Dy", 0.9172, 0.9174, 0.5249], ["B", 0.6555, 0.56, 0.6807], ["B", 0.7635, 0.4076, 0.7583], ["B", 0.7735, 0.0204, 0.8313], ["O", 0.852, 0.3425, 0.0798], ["O", 0.6871, 0.4475, 0.0862], ["O", 0.5895, 0.2354, 0.9834], ["Dy", 0.4994, 0.8697, 0.3827], ["B", 0.5562, 0.1437, 0.4443], ["O", 0.3641, 0.5066, 0.4816], ["O", 0.6376, 0.7693, 0.4332], ["B", 0.6195, 0.1135, 0.7254], ["O", 0.7506, 0.9139, 0.8146], ["O", 0.0513, 0.0744, 0.9081], ["O", 0.5138, 0.7821, 0.8443], ["O", 0.6397, 0.9044, 0.2311], ["O", 0.0273, 0.6108, 0.4487], ["B", 0.4725, 0.438, 0.7006], ["Dy", 0.4197, 0.2466, 0.0917], ["O", 0.693, 0.6641, 0.6587], ["O", 0.5982, 0.4437, 0.2705], ["O", 0.9647, 0.4361, 0.6161], ["Dy", 0.7678, 0.2464, 0.931], ["O", 0.823, 0.735, 0.4565], ["O", 0.3465, 0.8802, 0.2631], ["B", 0.4931, 0.7239, 0.1117], ["Dy", 0.0023, 0.2795, 0.1873], ["Dy", 0.2587, 0.6142, 0.7723], ["O", 0.5491, 0.1427, 0.1598], ["O", 0.8484, 0.0299, 0.3866], ["O", 0.8638, 0.0745, 0.8811], ["O", 0.0723, 0.3754, 0.0357], ["O", 0.3125, 0.1113, 0.1505], ["O", 0.0036, 0.927, 0.6956]]}, "run_times": ["r²SCAN and HSE06 on the channel's crystal in our DFT code (8 atoms): 8 s on 16 vCPUs (Intel Xeon).", "melt, quench and vibrations of the glass with PET-MAD, 6 runs (125 atoms): 1,876 to 4,051 s each on 4 vCPUs (AMD EPYC, Intel Xeon).", "r²SCAN relaxation of the glass in our DFT code, 6 runs (125 atoms): 214 to 1,326 s each on 16 vCPUs (AMD EPYC, Intel Xeon).", "levels of the glass in our DFT code, once with HSE06 and twice with dielectric-dependent PBE0, 6 runs (125 atoms): 291 to 507 s each on 16 vCPUs (AMD EPYC, Intel Xeon).", "melt and quench of the insulator on the channel with PET-MAD, 10 runs (290 atoms): 1,054 to 2,074 s each on 16 vCPUs (AMD EPYC, Intel Xeon).", "r²SCAN relaxation of the stack in our DFT code, 10 runs (386 atoms): 244 to 635 s each on 16 vCPUs (AMD EPYC, Intel Xeon)."]}